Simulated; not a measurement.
{"formula": "SrRh2Si", "space_group": "P6_3/mmc", "property": "optical response and colour of a metal", "method": {"name": "r²SCAN", "program": "dft", "known_error": "In our tests on 21 metals, its reflectance near 633 nm missed the measured one by 4 percentage points in the median, but by 19 to 28 in copper, TiN and AuAl₂, and in an earlier test by 38 in VN."}, "notes": ["The spectrum is that of independent particles, without local fields or spin–orbit coupling. The free electrons' damping isn't calculated, but taken as 0.1 eV. The transitions between bands are smeared by 0.1 eV, and their lifetimes, which would smooth peaks and dips, are left out.", "A reflectance is a flat surface's at normal incidence, and the colour is that of its mirror reflection in daylight. They and ε are means over polarisations. The film is free-standing and has that mean ε, and the sunlight is AM1.5G. The sphere is far smaller than the wavelength, and a value for a range is a mean over photon energy.", "The lowest plasmon is taken as the first energy at which ε₁ rises through zero with an ε₂ under 2, or under 5 if that zero is sharp. The strongest peak of energy loss can lie far higher. Over 8 eV ε₁ often grazes zero, so the plasmon can be many eV wide, and another zero could have counted. Its energy hasn't been tested against measurement."], "structure": {"cell": {"a": 5.738, "c": 14.96}, "sites": [["Sr", "2c", "1/3", "2/3", 0.25], ["Sr", "4f", "1/3", "2/3", 0.0389], ["Rh", "12k", 0.1631, 0.3262, 0.6368], ["Si", "2a", 0, 0, 0], ["Si", "2b", 0, 0, 0.25], ["Si", "2d", "1/3", "2/3", 0.75]], "relaxed_in": "r²SCAN", "starting_structure": "a guess, made by putting other elements into another crystal's structure, and relaxing or resizing it with learned potentials"}, "values": {"unscreened_plasma_energy_of_free_electrons_eV": 3.3, "least_unscreened_plasma_energy_over_polarisations_eV": 2.58, "polarisation_of_plasmon_and_onset": "along c", "lowest_plasmon_eV": 11.84, "interband_onset_eV": null, "reflectance_percent": {"450 nm": 50, "550 nm": 60, "633 nm": 59, "650 nm": 59}, "permittivity_at_633_nm": {"ε1": -5.0, "ε2": 17}, "interband_ε2": {"0.5 eV": 80, "0.75 eV": 36, "1 eV": 25, "1.25 eV": 28, "1.5 eV": 27, "2 eV": 17, "3 eV": 8.4, "5 eV": 5.3}, "plasmonic_quality_−ε1/ε2_at_633_nm": 0.29, "colour_CIELAB": {"L*": 81, "a*": -2, "b*": 8, "C*": 9}, "sunlight_absorbed_by_an_opaque_piece_percent": 40, "daylight_through_a_10_nm_film_percent": 29, "width_of_hyperbolic_range_eV": 0.0, "absorption_of_a_small_sphere_in_water_um2_per_um3": {"400 to 700 nm": 22, "700 to 1350 nm": 4.6}, "mean_interband_ε2_from_800_to_2500_nm": 34}, "ground_state": {"method": "r²SCAN", "program": "dft", "energy_above_hull_meV_per_atom": 10, "magnetic_order": "none"}, "notes_on_the_results": {"notes": ["The free electrons' plasma energy is 3.30 eV (2.6 across c and 4.4 along c). The plasmon is given for light polarised along c, where the crystal conducts best. That polarisation's ε₁ first rises through zero at 4.38 eV, but with an ε₂ of 5.7 that is too damped to count as a plasmon. The lowest zero that is sharp, or has little loss, is the plasmon at 11.84 eV.", "For light polarised along c, the ε₂ of the transitions between bands is already over 1 at 0.3 eV, the lowest energy that is looked at, so no onset is given. A clear window, in which it stays under 1 just above the plasmon, is looked for only where the plasmon lies under 5 eV.", "At 633 nm, by axis, ε is 0.20 + 19i across c and −15 + 15i along c. Depending on the polarisation, it reflects 52% across c and 73% along c, a contrast of 21 points.", "The absorption of a small sphere of it in water has no strong, clear peak between 0.5 and 5 eV, but rises to 59 μm² per μm³ by 5 eV. The sphere's plasmon needs ε₁ near −3.5 and a small ε₂.", "From 3.54 eV to 4.38 eV, ε₁ is negative for one polarisation and positive for another, and that is the widest of several such stretches. But to count as hyperbolic it has to be larger in size than ε₂ in both, and no such range is 0.05 eV wide. Within that stretch it comes nearest at 4.00 eV, where ε is 0.36 + 6.7i across c and −0.98 + 6.4i along c."]}, "run_times": {"this_property": ["r²SCAN single point with independent-particle optics (24 atoms, 192 k-points, 361 bands, k·p interpolation between the k-points): 2.2 min on 16 vCPUs (Intel Xeon)."]}}